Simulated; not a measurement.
{"formula": "BaCuSF", "space_group": "P4/nmm", "property": "the band gap in LAK, TASK, mTASK or HLE17, semilocal stand-ins for a hybrid", "method": {"name": "a meta-GGA made for gaps, starting from the crystal as relaxed in r²SCAN", "program": "VASP 6.6.1", "settings": {"functional": "LAK"}, "run_in": "LAK", "in_general": "Each meta-GGA is self-consistent on the ground state's structure and magnetic order, without spin–orbit coupling. Against measured gaps, our mean signed errors for s–p semiconductors and for insulators over 4.5 eV were: TASK +0.1 and −0.5 eV, mTASK +0.4 and +0.5, LAK −0.2 and −2.4, HLE17 −0.3 and −1.7, and r²SCAN −0.6 and −2.5. All were low for oxides with empty d shells, and TASK averaged −0.7 in oxides and fluorides. VASP gives the levels, and our own scripts find the band edges. Any check in GPAW calls Libxc through a wrapper of our own for LAK and HLE17, and makes some of its PAW files afresh."}, "structure": {"origin_choice": 2, "cell": {"a": 4.092, "c": 9.071}, "sites": [["Ba", "2c", 0.25, 0.25, 0.3209], ["Cu", "2a", 0.75, 0.25, 0], ["S", "2c", 0.25, 0.25, 0.8568], ["F", "2b", 0.75, 0.25, 0.5]], "relaxed_in": "r²SCAN", "starting_structure": "a calculated one from the Materials Project"}, "values": {"band_gap_in_LAK_in_eV": 2.0, "excess_of_the_least_direct_gap_over_the_band_gap_in_LAK_in_eV": 0}, "notes_on_the_results": {"notes": ["Band gap in LAK, by VASP, on the structure that r²SCAN gave: 2.00 eV, direct, at Γ.", "Band gap in r²SCAN itself, by our DFT code in the ground state: 1.86 eV, direct, at Γ."]}, "run_times": {"this_calculation": ["VASP, LAK ground state and band-edge search (8 atoms, 64 k-points): 2.2 min on 16 vCPUs (Intel Xeon)."]}}